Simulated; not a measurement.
{"formula": "Ta6Co16Si7", "space_group": "Fm-3m", "property": "Raman spectrum", "method": {"name": "harmonic modes at Γ, from force constants by displacements in r²SCAN", "program": "The DFT code, with our own scripts for the modes and their symmetries", "known_error": "In our tests on 8 metals, half of 23 measured Raman lines were met within 2.1%, but three were 13 to 15% off."}, "notes": ["The lines' areas aren't calculated.", "Scattering by magnons is left out.", "The k-points can move a metal's low modes far: in our tests a denser mesh raised one by half in one metal, and made a large imaginary one real in another.", "The values leave out spin–orbit coupling.", "The remaining notes are on the crystal's structure and ground state.", "r²SCAN can give a metal moments that are too large, or that the real one lacks, and can choose the wrong order."], "caution": "Some of these results are doubtful; see the notes after them.", "structure": {"cell": {"a": 11.122}, "sites": [["Ta", "24e", 0.2968, 0, 0], ["Co", "32f", 0.1183, 0.1183, 0.1183], ["Co", "32f", 0.3295, 0.3295, 0.3295], ["Si", "4a", 0, 0, 0], ["Si", "24d", 0, 0.25, 0.25]], "relaxed_in": "r²SCAN", "starting_structure": "a calculated one from the Materials Project"}, "values": {"lines_allowed_by_symmetry": 11, "strongest_line_cm-1": null, "strongest_line_percent_of_area": null, "strongest_line_efficiency_1e-9_per_cm_per_sr": null, "total_efficiency_1e-9_per_cm_per_sr": null, "lines": [{"frequency_cm-1": 93, "symmetry": "Eg", "kinetic_energy_and_motion": "Ta 97%"}, {"frequency_cm-1": 138, "symmetry": "T2g", "kinetic_energy_and_motion": "Ta 89%"}, {"frequency_cm-1": 139, "symmetry": "A1g", "kinetic_energy_and_motion": "Ta 100%"}, {"frequency_cm-1": 181, "symmetry": "T2g", "kinetic_energy_and_motion": "Co 90%"}, {"frequency_cm-1": 218, "symmetry": "T2g", "kinetic_energy_and_motion": "Co 100%"}, {"frequency_cm-1": 234, "symmetry": "Eg", "kinetic_energy_and_motion": "Co 97%"}, {"frequency_cm-1": 247, "symmetry": "T2g", "kinetic_energy_and_motion": "Co 100%"}, {"frequency_cm-1": 289, "symmetry": "A1g", "kinetic_energy_and_motion": "Co 100%"}, {"frequency_cm-1": 316, "symmetry": "Eg", "kinetic_energy_and_motion": "Co 100%"}, {"frequency_cm-1": 328, "symmetry": "A1g", "kinetic_energy_and_motion": "Co 100%"}, {"frequency_cm-1": 337, "symmetry": "T2g", "kinetic_energy_and_motion": "Co 100%"}], "optical_modes_by_where_symmetry_allows_them": {"Raman": "3A1g + 3Eg + 5T2g", "infrared": "9T1u", "neither Raman nor infrared": "3A2u + 3Eu + 3T1g + 5T2u"}}, "ground_state": {"method": "r²SCAN", "program": "dft", "energy_above_hull_meV_per_atom": 0, "magnetic_order": "antiferromagnetic", "kind_of_order_is_decided_in_this_method": false}, "notes_on_the_results": {"notes": ["In r²SCAN the crystal has no gap, so any laser would be in resonance.", "A separate calculation of its harmonic spectrum, by frozen waves, found no imaginary mode at its own wavevectors.", "The remaining notes are on the crystal's structure and ground state.", "The magnetic order is undecided, since the lowest states are too close to rank with confidence."]}, "run_times": {"this_property": ["r²SCAN finite-difference Γ-point phonons with their ground state (29 atoms, 7×7×7 k-mesh, spin-polarised): 81 min on 16 vCPUs (AMD EPYC)."]}}